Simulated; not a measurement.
{"formula": "FeIr3", "space_group": "Pm-3m", "property": "surface energy and work function", "of": {"face": "(1 1 0)", "termination": "half a plane of Ir, with FeIr at 1.35 Å beneath it as cut"}, "method": {"name": "r²SCAN on a slab", "program": "dft", "known_error": "In our r²SCAN tests on four faces of Fe and Ni, work functions were 0.25 to 1.0 eV too low, and Fe's mean surface energy matched measurement; other magnets' are untested."}, "notes": ["The slab was started in the crystal's magnetic order, and no other was tried at the face.", "The surface stress is rough: in our test on one face of a metal, it went from 0.8 to 1.9 N/m with the mesh and the thickness.", "The moments are sizes, for each element's outermost atoms, however deep those lie. Each is within a sphere whose radius is about 0.4 of its atom's shortest bond, so a change in that bond at the face changes the value by that alone.", "The cut leaves half of one plane on each side, and a face that ends in a whole plane can have very different values.", "The cut breaks 29.4 Fe–Ir (2.69 to 2.70 Å) and 29.4 Ir–Ir (2.69 to 2.70 Å) bonds per nm², for the two new faces together.", "The slab is bare and stoichiometric. A learned potential (PET-OMat) chose its cut and starting positions, from which r²SCAN relaxed it. A reconstruction may have been missed, and no other thickness was tried.", "The values leave out spin–orbit coupling.", "The remaining notes are on the crystal's structure and ground state.", "A real form can lie above another if it is made at high pressure or temperature. DFT can also misrank two forms, as r²SCAN puts rutile above anatase, and hcp Co above bcc.", "r²SCAN puts the magnetic metals Cr, Fe and Co too low in energy beside many of their compounds, so one that has been made can seem unstable, most of all where that element is among its competing phases.", "r²SCAN can give a metal moments that are too large, or that the real one lacks, and can choose the wrong order."], "caution": "The crystal's structure or ground state is in some doubt; see the notes after the results.", "structure": {"cell": {"a": 3.806}, "sites": [["Fe", "1a", 0, 0, 0], ["Ir", "3c", 0, 0.5, 0.5]], "relaxed_in": "r²SCAN", "starting_structure": "a calculated one from the Materials Project", "slab": {"atoms": 32, "thickness_A": 10.8, "surface_cell": {"a": 5.4, "b": 7.56, "gamma": 90.0}}}, "values": {"surface_energy_J_per_m2": 2.66, "work_function_eV": 4.84, "tensile_surface_stress_averaged_over_directions_N_per_m": 2.1, "outer_atoms_move_out_from_slab_middle_A": {"Ir": -0.17}, "moment_within_spheres_of_topmost_atoms_μB": {"Fe": 3.35}, "their_moment_within_spheres_in_the_crystal_μB": {"Fe": 3.21}}, "ground_state": {"method": "r²SCAN", "program": "dft", "energy_above_hull_meV_per_atom": 31, "magnetic_order": "antiferromagnetic"}, "notes_on_the_results": {"notes": ["Another cut of this face gives 2.75 J/m², as the mean of its two sides.", "The remaining notes are on the crystal's structure and ground state.", "Another structure of this formula, one from the Materials Project in space group I4/mmm, lies 16 meV per atom below the crystal.", "In its magnetic order, a distortion strains the crystal by up to 0.6%, which is averaged out in the structure that is given."]}, "run_times": {"this_property": ["The learned potential PET-OMat, screening and relaxations of candidate slabs, 3 runs (at most 96 atoms): from 29 s (1 face) to 60 s (8 faces) on 16 vCPUs (AMD EPYC), summing to 2.0 min.", "r²SCAN relaxation in a fixed cell, 4 runs (spin-polarised, cell with vacuum): from 92 s (16 atoms, 100 k-points, 4 steps) to 11 min (32 atoms, 35 k-points, 5 steps) on 16 vCPUs, summing to 21 min.", "r²SCAN single point, 7 runs (spin-polarised): from 15 s (8 atoms, 2,025 k-points) to 5.5 min (40 atoms, 66 k-points, cell with vacuum) on 16 vCPUs, summing to 21 min.", "Together these used 12 vCPU-hours.", "These runs were for 4 cuts of its faces together."]}}